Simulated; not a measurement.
{"formula": "PdPt2Ag4", "space_group": "R-3m", "property": "electric field gradients and quadrupole couplings", "method": {"name": "r²SCAN", "program": "dft", "known_error": "In our tests on 74 crystals, 83 quadrupole couplings of various elements lay typically 10% from the measured ones, and within 25% four times in five, though small ones can be far off."}, "notes": ["Spin–orbit coupling is left out, which can move the gradients at and beside Pt. In our tests it moved some heavy elements' by next to nothing, and Bi's in Bi₂Se₃ by over half."], "caution": "Some of these results are doubtful; see the notes after them.", "values": {"sites": null}, "structure": {"cell": {"a": 2.78, "c": 51.975}, "sites": [["Pd", "3a", 0, 0, 0], ["Pt", "6c", 0, 0, 0.236], ["Ag", "6c", 0, 0, 0.1433], ["Ag", "6c", 0, 0, 0.2884]], "relaxed_in": "r²SCAN", "starting_structure": "a calculated one from the Alexandria database"}, "ground_state": {"method": "r²SCAN", "program": "dft", "energy_above_hull_meV_per_atom": 89, "magnetic_order": "none"}, "notes_on_the_results": {"notes": ["The gradients are for atoms at rest. Vzz is the tensor's principal value of largest size, in 10²¹ V/m², and η its asymmetry. A site's number counts its element's sites in the structure's order. None is given as a value, since a gradient at Pt didn't settle.", "The gradient at Pt didn't settle, since its Vzz of about +0.10 changes by 0.31 on a coarser mesh of k-points.", "Vzz at other sites: Pd −0.58, Ag1 −2.77, Ag2 −4.26.", "At another element's site that isn't called unsure, a coarser mesh of k-points may change the gradient by up to a quarter, or by 0.04 × 10²¹ V/m² where it is small."]}, "run_times": {"this_property": ["r²SCAN single point with electric field gradients (7 atoms, 4,096 k-points, 800 eV cutoff): 48 s on 16 vCPUs (Intel Xeon).", "r²SCAN single point with electric field gradients (7 atoms, 1,728 k-points, 800 eV cutoff): 82 s on 4 vCPUs (Intel Xeon).", "Together these used 18 vCPU-minutes."]}}